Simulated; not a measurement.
{"formula": "YGaSnBr6", "space_group": "P4_2nm", "property": "electric field gradients and quadrupole couplings", "method": {"name": "r²SCAN+rVV10", "program": "dft", "known_error": "In our tests on 74 crystals, 83 quadrupole couplings of various elements lay typically 10% from the measured ones, and within 25% four times in five, though small ones can be far off."}, "notes": ["The gradients are for atoms at rest. Vzz is the tensor's principal value of largest size. A coupling is the size of eQVzz/h, for the isotope's tabulated quadrupole moment Q (Stone, IAEA, INDC(NDS)-0833, 2021). A site's number counts its element's sites in the structure's order.", "Spin–orbit coupling is left out, which can move the gradients at and beside Sn. In our tests it moved some heavy elements' by next to nothing, and Bi's in Bi₂Se₃ by over half.", "The remaining notes are on the crystal's structure and ground state.", "The gap of a halide in r²SCAN+rVV10 is typically 25 to 35% too narrow, by our tests."], "caution": "Some of these results are doubtful; see the notes after them.", "values": {"sites": {"Y": {"Vzz_1e21_V_per_m2": 1.74, "asymmetry": 0.22}, "Ga": {"Vzz_1e21_V_per_m2": 0.71, "asymmetry": 0.97, "isotope": "69Ga", "quadrupole_coupling_size_MHz": 2.93, "highest_NQR_line_MHz": 1.68}, "Sn": {"Vzz_1e21_V_per_m2": -2.23, "asymmetry": 0.97}, "Br1": {"Vzz_1e21_V_per_m2": -16.0, "asymmetry": 0.52, "Vzz_axis": "at right angles to c", "isotope": "79Br", "quadrupole_coupling_size_MHz": 119, "highest_NQR_line_MHz": 62.2}, "Br2": {"Vzz_1e21_V_per_m2": -16.1, "asymmetry": 0.94, "Vzz_axis": "at right angles to c", "isotope": "79Br", "quadrupole_coupling_size_MHz": 120, "highest_NQR_line_MHz": 68.4}, "Br3": {"Vzz_1e21_V_per_m2": 14.5, "asymmetry": 0.95, "Vzz_axis": "at 19° to its shortest bond (to Y)", "isotope": "79Br", "quadrupole_coupling_size_MHz": 108, "highest_NQR_line_MHz": 61.6}}}, "structure": {"cell": {"a": 6.945, "c": 12.977}, "sites": [["Y", "2a", 0, 0, 0], ["Ga", "2a", 0, 0, 0.3324], ["Sn", "2a", 0, 0, 0.6661], ["Br", "4c", 0.1904, 0.1904, 0.8383], ["Br", "4c", 0.1973, 0.1973, 0.1563], ["Br", "4c", 0.2171, 0.2171, 0.5024]], "relaxed_in": "r²SCAN+rVV10", "starting_structure": "a calculated one from the Alexandria database"}, "ground_state": {"method": "r²SCAN+rVV10", "program": "dft", "energy_above_hull_meV_per_atom": 78, "magnetic_order": "none"}, "notes_on_the_results": {"notes": ["By Löwdin's projections, Br1's p orbital along the axis of Vzz holds 1.90 electrons, and the two across it 1.73 each on average; Br2's p orbital along the axis of Vzz holds 1.91 electrons, and the two across it 1.74 each on average; Br3's p orbital along the axis of Vzz holds 1.71 electrons, and the two across it 1.85 each on average. These counts move charge from anions to cations, so they compare only between sites with like neighbours, and to about 0.03 electron. In our tests an imbalance of under 0.2 electron followed the gradient poorly.", "Where the asymmetry is near 1, Vzz's sign and axis say little."]}, "run_times": {"this_property": ["r²SCAN+rVV10 single point with electric field gradients (18 atoms, 64 k-points): 38 s on 4 vCPUs (Intel Xeon).", "r²SCAN+rVV10 single point (18 atoms, 64 k-points): 58 s on 4 vCPUs (Intel Xeon).", "Together these used 6.4 vCPU-minutes."]}}